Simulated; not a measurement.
{"formula": "Ag2In2TeSe3", "space_group": "C2", "property": "point defect", "of": {"defect": "F on Te's site"}, "method": {"name": "r²SCAN+rVV10 supercell at one k-point, searched from several starting structures in PBEsol, corrected for its size, and set against HSE06's band edges", "program": "VASP 6.6.1, with our DFT code for the band edges and the permittivity, and pydefect 0.10.1 for the correction"}, "notes": ["Charges from +1 to −1 were calculated, in a supercell of 48 atoms whose images lie 11.5 Å apart. There, at one mean-value k-point, away from Γ, VASP relaxed eleven defect structures with PBEsol, and then, with r²SCAN+rVV10, the best at each charge that the defect held. A relaxation stops, often at its first step in the second functional, once it is predicted to gain under 4 meV more in the first or 8 meV in the second, and that gain is counted. One that runs out of steps may have up to 50 meV left. The size correction (after Kumagai and Oba) uses a static permittivity of 10.2 to 10.9 by axis, from our DFT code's perturbation theory with r²SCAN. That functional gives this crystal a direct gap of only 0.44 eV, so the permittivity is a rough one, from a coarse k-mesh that avoids the points of high symmetry.", "F₂ is taken as no richer than at 1000 K and 1 bar, and all else is at 0 K.", "Only the nearest neighbours are listed, so longer bonds may be left out.", "The remaining notes are on the crystal's structure and ground state.", "r²SCAN+rVV10 puts Cu's and Ag's filled d levels too high, so such a compound's gap is typically 0.6 to 1.1 eV too narrow, and can close."], "structure": {"cell": {"a": 13.485, "b": 6.165, "c": 6.248, "beta": 116.81}, "sites": [["Ag", "4c", 0.1331, 0, 0.8679], ["In", "4c", 0.1272, 0.5196, 0.3848], ["Te", "2a", 0, 0.2526, 0], ["Se", "2b", 0, 0.7603, 0.5], ["Se", "4c", 0.2507, 0.2659, 0.7412]], "relaxed_in": "r²SCAN+rVV10", "starting_structure": "a calculated one from the Open Quantum Materials Database"}, "values": {"host_band_gap_eV": 0.93, "stable_charges": [1, 0], "transition_levels": [{"charges": "+1/0", "above_valence_band_eV": 0.92, "below_conduction_band_eV": 0.01, "kind": "shallow donor"}], "formation_energy_with_fermi_level_at_valence_band_top_eV": {"+1": 0.72, "0": 1.63, "-1": 2.62}, "formation_energy_with_fermi_level_in_mid_gap_eV": 1.18, "growth_for_these_energies": {"favours_the_defect": "most", "chemical_potentials_from_elements_at_0_K_eV": {"F": -3.51, "Te": -0.25}, "in_equilibrium_with": ["the phases into which the crystal would decompose, in its place", "elemental Ag", "solid AgInTe₂ from the Materials Project", "solid Ag₂Te from our own calculations", "solid InF₃ from the Materials Project"]}}, "ground_state": {"method": "r²SCAN+rVV10", "program": "our DFT code", "energy_above_hull_meV_per_atom": 8, "magnetic_order": "none"}, "notes_on_the_results": {"notes": ["Aligned by the mean electrostatic potential, HSE06's valence-band top lies 0.32 eV below r²SCAN+rVV10's, and its conduction-band bottom 0.21 eV above r²SCAN+rVV10's, whose gap is 0.39 eV with the supercell's settings. These values leave out spin–orbit coupling, which narrows the ground state's gap by 0.08 eV. Unless it is said below, a deep level stays put while those edges move, so its depth changes by that edge's shift.", "The level (+1/0) is shallow: no deeper state of its electron was found by a search that began in PBEsol, and a hydrogen-like model with a calculated band mass of 0.09 free-electron masses binds it by roughly 0.011 eV. No negative state was found to be stable in the gap (though the crossing (+1/−1) lies only 0.03 eV inside the conduction band).", "At a charge of +1, it has 2 In at 2.18 Å, where Te had 2 Ag at 2.77 Å and 2 In at 2.78 Å (of which 2 Ag are now 3.97 to 4.02 Å away), and lies 1.1 Å off the site.", "At a charge of −1 it or the atoms near it can rearrange, but the best such structure that was found misses being stable by 0.06 eV where it comes nearest: it has 2 In at 2.05 to 2.64 Å and 1 Ag at 2.69 Å, where Te had 2 Ag at 2.77 Å and 2 In at 2.78 Å (of which 1 Ag is now 3.16 Å away), and lies 1.2 Å off the site, and one In atom has moved 1.1 Å towards the defect's site.", "These energies put the crystal 8 meV per atom above its competing phases of other formulas, which is within the functional's error, so it is taken as level with them, which narrows the chemical potentials' range or fixes them."], "on_the_method": {"known_error": "Twenty donors' levels were 0.15 eV from measured ones on average, but the seven deeper than 0.1 eV were 0.4 off and the worst 1.4; formation energies were 0.5 eV off for Schottky and Frenkel pairs, nearly all in halides, and a like calculation of neutral oxygen vacancies was 0.8 eV off."}}, "run_times": {"this_property": ["Our DFT code, r²SCAN single point, 2 runs (8 atoms): 10 s (36 k-points) and 22 s (180 k-points) on 4 vCPUs (AMD EPYC).", "Our DFT code, r²SCAN single point with band energies (8 atoms, 96 k-points, bands at 180 k-points): 14 s on 16 vCPUs (AMD EPYC).", "Our DFT code, r²SCAN single point with band energies, 3 runs (8 atoms, 96 k-points): from 13 s (bands at 6 k-points) to 16 s (bands at 15 k-points) on 4 vCPUs (AMD EPYC), summing to 43 s.", "Our DFT code, HSE06 single point with band energies (8 atoms, 75 k-points, bands at 1 k-point): 2.5 min on 16 vCPUs (AMD EPYC).", "Our DFT code, HSE06 single point (8 atoms, 75 k-points): 1.9 min on 16 vCPUs (AMD EPYC).", "Our DFT code, r²SCAN single point with band energies (8 atoms, 75 k-points, bands at 4 k-points): 13 s on 4 vCPUs (AMD EPYC).", "Our DFT code, r²SCAN DFPT permittivity and Born charges with their ground state (8 atoms, 32 k-points): 1.9 min on 16 vCPUs (AMD EPYC).", "Our DFT code, r²SCAN DFPT Γ-point phonons with their ground state (8 atoms, 32 k-points): 12 min on 16 vCPUs (AMD EPYC).", "pydefect, finite-size charge corrections, 11 runs: 2 to 3 s each on 4 vCPUs (AMD EPYC), summing to 25 s.", "Its runs, timed or not, include those on the perfect crystal, and any on an element, but not those behind its hull of competing phases."]}}